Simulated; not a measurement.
{"series": "A molecule breaks one of a surface atom's bonds (the etchant: F₂; the proton's relay: none; the surface: Si(100)-(2×1), with one F on each dimer atom; the site: 1; the atom's end groups at first: F; the kind of bond: one to the solid; the earlier steps' gas: F₂)", "what_changes": "the number of earlier steps on that atom, and where an atom has unlike bonds the one that breaks", "about": "These values are gathered from the members' own records, and the series may have further members that aren't given here. A pair of members is compared in the methods that have both. The methods disagree on it if two put it in opposite orders, each by more than any stated margin, and it's otherwise too close to tell if one is within that margin. Signs are counted likewise. A percentage is null where the mean size is within the margin. Agreement between methods doesn't show that they're right.", "quantities": [{"quantity": "the reaction energy, in eV", "methods_and_checks": ["Plane-wave PAW DFT on slabs in the DFT code, with no zero-point terms. A learned potential proposed the structures, r²SCAN+rVV10 converged them, and any other method is a single point on those. Where 17 saddles from the same search were set against experiments, mostly for small molecules on silicon and metals, r²SCAN+rVV10's energy from the gas was off by 0.38 eV on average (70% of their mean size), and too low in 16. Against seven measured activation energies of eliminations from silanes, halodisilanes and germanes in the gas, r²SCAN+rVV10 with zero-point terms was off by 0.18 eV on average (8%), and missed our mark on the changes between like reactions (0.28 eV off, or about 100% of their mean size). On those molecules ωB97M-V (7%) and CCSD(T) (5%) met our marks. The highest step of one atom's removal didn't predict the measured activation energies of eight whole etches of Si and SiO₂, and missed our mark. Three of those, all by halogens or their atoms, had a stage for which no path to a stable product was found, and the other five were off by 0.8 eV on average (about 80%). RPBE has no dispersion term, so can put a state that dispersion binds, as it does a large adsorbed molecule, far too high. The methods' agreement is therefore also counted without it."], "members": [{"member": "0, (*Si)₂(*SiF)SiF, bond to *Si (a back bond)", "note": "Its own record lists a doubt. A search for the etchant's first reaction there has a record of its own.", "r²SCAN+rVV10": -7.22, "HSE06-D3(BJ)": -6.89, "rev-vdW-DF2": -6.79, "RPBE": -6.09, "ωB97M-V": -7.31}, {"member": "0, (*Si)₂(*SiF)SiF, bond to *SiF (a dimer bond)", "note": "Its own record lists a doubt. A search for the etchant's first reaction there has a record of its own.", "r²SCAN+rVV10": -8.54, "HSE06-D3(BJ)": -8.24, "rev-vdW-DF2": -8.01, "RPBE": -7.25, "ωB97M-V": -8.64}, {"member": "1, (*Si)₂SiF₂, bond to *Si (a back bond)", "note": "Its own record lists a doubt. A search for the etchant's first reaction there has a record of its own. It's to the lowest product found. The first search's product gives -7.54 eV in r²SCAN+rVV10.", "r²SCAN+rVV10": -7.9, "HSE06-D3(BJ)": -7.57, "rev-vdW-DF2": -7.42, "RPBE": -6.73, "ωB97M-V": -8.0}, {"member": "2, (*Si)SiF₃, bond to *Si (a back bond)", "note": "Its own record lists a doubt. A search for the etchant's first reaction there has a record of its own. Earlier steps left its group in a pit, and the value includes the relief of any strain there.", "r²SCAN+rVV10": -7.78, "HSE06-D3(BJ)": -7.65, "rev-vdW-DF2": -7.49, "RPBE": -7.89, "ωB97M-V": -7.82}], "agreement": {"margin": 0.03, "all methods but RPBE": {"on_each_member's_sign": {"agree": 4, "disagree": 0}, "on_each_pair's_order": {"agree": 5, "disagree": 1}}, "all methods": {"on_each_member's_sign": {"agree": 4, "disagree": 0}, "on_each_pair's_order": {"agree": 4, "disagree": 2}}, "HSE06-D3(BJ) against r²SCAN+rVV10": {"on_each_member's_sign": {"agree": 4, "disagree": 0}, "on_each_pair's_order": {"agree": 5, "disagree": 1}, "mean_difference": 0.272, "mean_absolute_difference_as_percent_of_the_mean_size": 3.5, "mean_absolute_difference_in_changes_between_members_as_percent_of_their_mean_size": 15.4}, "rev-vdW-DF2 against r²SCAN+rVV10": {"on_each_member's_sign": {"agree": 4, "disagree": 0}, "on_each_pair's_order": {"agree": 5, "disagree": 1}, "mean_difference": 0.432, "mean_absolute_difference_as_percent_of_the_mean_size": 5.5, "mean_absolute_difference_in_changes_between_members_as_percent_of_their_mean_size": 18.9}, "ωB97M-V against r²SCAN+rVV10": {"on_each_member's_sign": {"agree": 4, "disagree": 0}, "on_each_pair's_order": {"agree": 6, "disagree": 0}, "mean_difference": -0.0825, "mean_absolute_difference_as_percent_of_the_mean_size": 1.0, "mean_absolute_difference_in_changes_between_members_as_percent_of_their_mean_size": 4.7}, "RPBE against r²SCAN+rVV10": {"on_each_member's_sign": {"agree": 4, "disagree": 0}, "on_each_pair's_order": {"agree": 4, "disagree": 2}, "mean_difference": 0.87, "mean_absolute_difference_as_percent_of_the_mean_size": 11.8, "mean_absolute_difference_in_changes_between_members_as_percent_of_their_mean_size": 103.9}}}]}